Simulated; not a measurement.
{"formula": "SrBi2O6", "space_group": "P-31m", "property": "the gap in a hybrid whose share of exact exchange follows the crystal's screening", "method": {"name": "a dielectric-dependent hybrid, starting from the crystal as relaxed in r²SCAN", "program": "dft", "run_in": "DD-r²SCANH with spin–orbit coupling", "in_general": "DD-r²SCANH is r²SCAN with a share 1/ε∞ of exact exchange at every range. Elements beyond Ni bring spin–orbit coupling, except beside some lanthanides. Zero-point motion, narrowing wide gaps by up to 1 eV, is omitted. Allowing for both, over 39 solids (Riemelmoser et al., 2026, Nat. Commun. 17, 8323) its mean error was 0.1 eV for gaps under 4.5 eV and 0.4 above. HSE06 rivals it only below 2 eV. The DFT code gives the permittivity and the levels, and our own scripts find the band edges among them.", "caveats": ["This hybrid has no fitted number, but its authors chose r²SCAN as its base by agreement with measured band gaps, and this crystal may have been among those compared."]}, "notes": ["The DFT code calculated the crystal as relaxed in r²SCAN, with no atom moved, in the dielectric-dependent hybrid DD-r²SCANH, which here is r²SCAN with 24.7% exact exchange at every range."], "structure": {"cell": {"a": 5.571, "c": 5.369}, "sites": [["Sr", "1a", 0, 0, 0], ["Bi", "2d", "1/3", "2/3", 0.5], ["O", "6k", 0.3706, 0, 0.2831]], "relaxed_in": "r²SCAN", "starting_structure": "a measured one from the Crystallography Open Database"}, "values": {"band_gap_by_DD-r²SCANH_in_eV": 3.76, "excess_of_the_least_direct_gap_over_the_band_gap_by_DD-r²SCANH_in_eV": 0.11, "electronic_permittivity_by_r²SCAN": 4.05}, "notes_on_the_results": {"notes": ["That share is the inverse of the electronic permittivity, which by perturbation theory in r²SCAN is 4.05, the mean of the principal values 3.22, 4.46 and 4.46.", "Band gap in DD-r²SCANH, with spin–orbit coupling: 3.76 eV, indirect, from a point near k = (0.33, 0.33, 0.24) to Γ. The least direct gap is 3.87 eV, at Γ. Without the coupling the band gap is 3.73 eV. Here k is in the reciprocal axes of the conventional cell."]}, "run_times": {"this_calculation": ["r²SCAN DFPT permittivity and Born charges with their ground state (9 atoms, 5×5×5 k-mesh, 5×5×5 k-mesh for the density and further k-points of its own for the field's response): 9 s on 16 vCPUs (AMD EPYC).", "r²SCAN-based global hybrid single point with band energies (9 atoms, 80 k-points, bands at 3 k-points): 28 s on 16 vCPUs (Intel Xeon).", "r²SCAN+SOC single point with band energies (9 atoms, 4×4×4 k-mesh, with a search for the band edges over many further k-points): 6 s on 16 vCPUs (AMD EPYC).", "r²SCAN-based global hybrid+SOC single point with band energies (9 atoms, 80 k-points, bands at 2 k-points): 98 s on 16 vCPUs (AMD EPYC).", "Together these used 38 vCPU-minutes."]}}